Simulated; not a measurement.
{"formula": "Mg2HfIr3", "space_group": "Cmmm", "property": "electric field gradients and quadrupole couplings", "method": {"name": "r²SCAN", "program": "dft", "known_error": "In our tests on 74 crystals, 83 quadrupole couplings of various elements lay typically 10% from the measured ones, and within 25% four times in five, though small ones can be far off."}, "notes": ["Spin–orbit coupling is left out, which can move the gradients at and beside Hf and Ir. In our tests it moved some heavy elements' by next to nothing, and Bi's in Bi₂Se₃ by over half."], "caution": "Some of these results are doubtful; see the notes after them.", "structure": {"cell": {"a": 4.471, "b": 13.388, "c": 6.245}, "sites": [["Mg", "2a", 0, 0, 0], ["Mg", "2d", 0, 0, 0.5], ["Mg", "4i", 0, 0.3323, 0], ["Hf", "4j", 0, 0.3377, 0.5], ["Ir", "4l", 0, 0.5, 0.2434], ["Ir", "8n", 0, 0.1672, 0.2476]], "relaxed_in": "r²SCAN", "starting_structure": "a calculated one from the Alexandria database"}, "values": {"sites": null}, "ground_state": {"method": "r²SCAN", "program": "dft", "energy_above_hull_meV_per_atom": 0, "magnetic_order": "none"}, "notes_on_the_results": {"notes": ["The gradients are for atoms at rest. Vzz is the tensor's principal value of largest size, in 10²¹ V/m², and η its asymmetry. C_Q is the size of eQVzz/h, for ¹⁹¹Ir, which has spin 3/2 and Q = +816 mb (Stone, IAEA, INDC(NDS)-0833, 2021). A site's number counts its element's sites in the structure's order. None is given as a value, since a gradient at Ir didn't settle.", "The gradient at Ir1 didn't settle, since its Vzz of about +5.57 changes by 1.80 on a coarser mesh of k-points.", "At Ir2, Vzz = −4.35 at 34° to its shortest bond (to Mg) and η = 0.51, so ¹⁹¹Ir has C_Q = 85.8 MHz and its NQR line at 44.7 MHz. A coarser mesh of k-points changes it by 23%.", "By Löwdin's projections, Ir2's d orbitals hold 8.31 electrons, and dxy + dx²−y² − (dxz + dyz)/2 − dz² is −0.05, with z along the axis of Vzz. These counts move charge from anions to cations, so they compare only between sites with like neighbours, and to about 0.03 electron. A positive imbalance makes Vzz more positive, but uneven p orbitals, which aren't counted, often outweigh it.", "Vzz at other sites: Mg1 −0.38, Mg2 +0.21, Mg3 −0.16, Hf +0.79.", "At another element's site that isn't called unsure, a coarser mesh of k-points may change the gradient by up to a quarter, or by 0.04 × 10²¹ V/m² where it is small."]}, "run_times": {"this_property": ["r²SCAN single point with electric field gradients (12 atoms, 1,050 k-points, 800 eV cutoff): 86 s on 16 vCPUs (AMD EPYC).", "r²SCAN single point with electric field gradients (12 atoms, 480 k-points, 800 eV cutoff): 2.6 min on 4 vCPUs (AMD EPYC).", "r²SCAN single point (12 atoms, 480 k-points): 55 s on 4 vCPUs (AMD EPYC).", "Together these used 37 vCPU-minutes."]}}